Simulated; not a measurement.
{"formula": "CrRh2Zn", "space_group": "P4/mmm", "property": "magnetic ground state among collinear orders", "method": {"name": "r²SCAN", "program": "dft", "known_error": "On metals of V to Ni other than oxides and halides in our tests, it told rightly whether a magnet has a net moment or is an antiferromagnet in 82 of 96, made strong magnets' net moments 14% too large on average, and gave moments to 13 of 22 that have no magnetic order. Its competing phases and elements may have used any of our builds. Put on one zero, their energies agreed within 0.13 meV per atom in nine of ten, but about one magnetic run in fifty ended in another state."}, "notes": ["The moments are spins alone, and a site's is that within a sphere whose radius is about 0.4 of its atom's shortest bond.", "r²SCAN puts the magnetic metals Cr, Fe and Co too low in energy beside many of their compounds, so one that has been made can seem unstable, most of all where that element is among its competing phases.", "Plain r²SCAN's moments in the antiferromagnetic metals that we tested were about right where the measured ones are large, but 1 to 2 μB too high where those are about 2 μB or less. Plain r²SCAN also gives moments, small or large, to many metals that have no magnetic order."], "caution": "Some of these results are doubtful; see the notes after them.", "values": {"magnetic_order": "antiferromagnetic", "kind_of_order_is_decided_in_this_method": true, "net_moment_μB_per_formula_unit": 0.0, "site_moments_μB": {"Cr": [2.66, -2.66]}, "list_of_orders": [{"order": "the ground state's order (spins opposed in half of the Cr–Cr pairs at 3.01 Å, all at 4.25 Å and all at 5.94 Å)", "energy_meV_per_magnetic_atom": -62}, {"order": "spins opposed in all of the Cr–Cr pairs at 3.01 Å, none at 4.25 Å and all at 5.94 Å", "energy_meV_per_magnetic_atom": -49}, {"order": "spins opposed in all of the Cr–Cr pairs at 3.01 Å, none at 4.25 Å and none at 5.94 Å", "energy_meV_per_magnetic_atom": -39}, {"order": "spins opposed in half of the Cr–Cr pairs at 3.01 Å, all at 4.25 Å and none at 5.94 Å", "energy_meV_per_magnetic_atom": -30}, {"order": "parallel spins", "energy_meV_per_magnetic_atom": 0}]}, "structure": {"cell": {"a": 3.003, "c": 5.965}, "sites": [["Cr", "1a", 0, 0, 0], ["Rh", "2h", 0.5, 0.5, 0.2475], ["Zn", "1b", 0, 0, 0.5]], "relaxed_in": "r²SCAN", "starting_structure": "a guess, made by putting other elements into a known structure and scaling its cell"}, "ground_state": {"method": "r²SCAN", "program": "dft", "energy_above_hull_meV_per_atom": 12}, "notes_on_the_results": {"notes": ["By their coarse meshes of k-points, the list's energies can be several meV off.", "The crystal's relaxation moved far from the starting structure.", "The crystal lies 12 meV per atom above another structure of this formula, one built by analogy in space group Fm-3m.", "Spins are opposed in half of the Cr–Cr pairs at 3.00 Å and in all at 4.25 Å. The spins form alternating (101) layers, 2.7 Å apart.", "This is the lowest state found from 12 collinear starts. The list's distances and energies, per Cr, are from rougher runs with fewer k-points, on the structure relaxed from parallel spins. With the two compared states relaxed and with the full k-points, this state lies 71 meV per Cr below parallel spins. The list leaves out further states, from −17.3 up.", "In its magnetic order, a distortion strains the crystal by up to 1.7%, which is averaged out in the structure that is given."]}}